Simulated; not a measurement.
{"formula": "BiInAl2Se6", "space_group": "C2/c", "property": "relaxed structure and formation energy", "method": {"name": "r²SCAN+rVV10", "program": "dft"}, "notes": ["A learned potential took the relaxation's first steps, and DFT finished it. No distortion of lower symmetry was looked for, except any that an order of spins or orbitals brings, so the crystal may be unstable against one.", "The values with spin–orbit coupling rest on a further run, with no atom moved. All the others leave it out. In our tests on four compounds of Pb, formation energies lay 0.12 eV per atom below measured enthalpies on average without the coupling, and 0.03 below with it.", "The hull is built from a list of measured and predicted phases of these elements, in the same method. Most of those were relaxed by a learned potential and then loosely by DFT, which in a few left the potential's cell as it was.", "Without spin–orbit coupling, which lowers free atoms of Tl, Pb, Bi and Po, the cohesive energy is too high.", "A label such as Se1 counts that element's sites, in the structure's order.", "Our list of phases has no other structure of this formula, so none was compared."], "caution": "Some of these results are doubtful; see the notes after them.", "values": {"formation_energy_eV_per_atom": -0.726, "energy_above_hull_meV_per_atom": 56, "cohesive_energy_eV_per_atom": 3.62, "band_gap_eV": 1.28, "gap_is_direct": false, "least_direct_gap_eV": 1.62, "density_g_per_cm3": 5.38, "volume_Å3_per_atom": 26.29, "magnetic_order": "none", "formation_energy_with_spin_orbit_eV_per_atom": -0.695, "band_gap_with_spin_orbit_eV": 1.19, "least_direct_gap_with_spin_orbit_eV": 1.52, "dimensions_of_bonding": 3, "is_polar": false, "nearest_neighbours_Å": {"Al–Se": 2.38, "In–Se": 2.68, "Bi–Se": 2.84}, "neighbours": {"Bi": "6 Se (2 at 2.84, 2 at 2.89 and 2 at 3.04 Å) [BiSe₆ octahedron, angles 74 to 98°]", "In": "6 Se (2 at 2.68, 2 at 2.75 and 2 at 2.89 Å) [InSe₆ octahedron, angles 78 to 104°]", "Al": "4 Se (2 at 2.38, 1 at 2.40 and 1 at 2.41 Å) [AlSe₄ tetrahedron, angles 102 to 116°]", "Se1": "1 Al at 2.41 Å, 1 In at 2.89 Å and 2 Bi at 2.89 and 3.04 Å", "Se2": "1 Al at 2.38 Å, 1 In at 2.68 Å and 1 Bi at 2.84 Å", "Se3": "2 Al at 2.38 and 2.40 Å (114° apart) and 1 In at 2.75 Å"}, "lowest_mixture_of_other_formulas": [{"formula": "InAlSe3", "space_group": "P6_1", "share_of_atoms": 0.5, "formation_energy_eV_per_atom": -0.847, "structure_is_from": "the Materials Project"}, {"formula": "Bi2Se3", "space_group": "R-3m", "share_of_atoms": 0.25, "formation_energy_eV_per_atom": -0.439, "structure_is_from": "the Materials Project"}, {"formula": "Al2Se3", "space_group": "Pnma", "share_of_atoms": 0.25, "formation_energy_eV_per_atom": -0.996, "structure_is_by_analogy": true}], "energy_above_that_mixture_meV_per_atom": 56}, "structure": {"cell": {"a": 12.865, "b": 12.206, "c": 6.841, "beta": 101.76}, "sites": [["Bi", "4e", 0, 0.1012, 0.25], ["In", "4e", 0, 0.7186, 0.25], ["Al", "8f", 0.1868, 0.4138, 0.2966], ["Se", "8f", 0.1224, 0.0978, 0.655], ["Se", "8f", 0.1321, 0.2537, 0.1039], ["Se", "8f", 0.1387, 0.4205, 0.6169]], "relaxed_in": "r²SCAN+rVV10", "before_relaxation": {"source": "a calculated one from the Alexandria database", "space_group": "C2/c", "cell": {"a": 13.073, "b": 12.387, "c": 6.919, "beta": 102.01}, "sites": [["Bi", "4e", 0, 0.1017, 0.25], ["In", "4e", 0, 0.7154, 0.25], ["Al", "8f", 0.1887, 0.4151, 0.2943], ["Se", "8f", 0.1209, 0.0968, 0.657], ["Se", "8f", 0.1324, 0.2548, 0.1031], ["Se", "8f", 0.1434, 0.4189, 0.6171]]}}, "notes_on_the_results": {"notes": ["Through its 6 Se, Bi shares edges with 2 Bi and 3 In, and corners with 6 Al. Through its 6 Se, In shares edges with 3 Bi, and corners with 8 Al. Through its 4 Se, Al shares corners with 3 Bi, 4 In and 2 Al (Al–Se–Al 114°).", "The formation energy is relative to rhombohedral Bi, fcc In, fcc Al and trigonal Se.", "The Al₂Se₃ in the mixture lies 5 meV per atom below a measured form, which is in space group Cc (COD 2310488).", "No moments survive from a start with parallel spins.", "The band gap is indirect, from the zone-boundary point k = (1, 0, 0) to a point near k = (0.48, 0, −0.4). The least direct gap lies at a point near k = (0.67, 0, −0.4). Here k is in the reciprocal axes of the conventional cell.", "Spin–orbit coupling narrows the gap in r²SCAN+rVV10 little, if at all. In our tests on such compounds of Pb, Bi or Po, that gap was typically 20 to 30% narrower than HSE06's, which may itself be too wide."], "on_the_method": {"known_error": "On compounds with a large volume per atom in our tests, it missed measured formation enthalpies by 0.06 eV per atom and volumes by 1.7% on average. Its competing phases and elements may have used any of our builds. Put on one zero, their energies agreed within 0.13 meV per atom in nine of ten, but about one magnetic run in fifty ended in another state."}}, "run_times": {"relaxation_and_ground_state": ["The learned potential PET-MAD, first guess at the structure, which DFT may not use (20 atoms): 14 s on 4 vCPUs (AMD EPYC).", "r²SCAN+rVV10 single point, 2 runs (20 atoms): 13 s (75 k-points) and 17 s (24 k-points, spin-polarised) on 16 vCPUs (AMD EPYC).", "r²SCAN+rVV10 single point (20 atoms, 12 k-points): 15 s on 4 vCPUs (AMD EPYC).", "r²SCAN+rVV10 relaxation (20 atoms, 24 k-points, 5 steps): 11 s on 16 vCPUs (AMD EPYC).", "r²SCAN+rVV10 single point with band energies, 3 runs (20 atoms, 24 k-points): from 11 s (bands at 15 k-points) to 22 s (bands at 43 k-points) on 16 vCPUs (AMD EPYC), summing to 55 s.", "r²SCAN+rVV10+SOC single point with band energies (20 atoms, 12 k-points, bands at 12 k-points): 21 s on 16 vCPUs (AMD EPYC).", "Together these used 33 vCPU-minutes."]}}